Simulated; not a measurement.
{"formula": "Ni3Pt2Cu2", "space_group": "C2/m", "property": "magnetic moments under pressure", "method": {"name": "r²SCAN, from cells of slightly less and more volume with the shape and atoms relaxed, at 0 K", "program": "dft", "known_error": "In our tests of r²SCAN on three strongly magnetic metals, the net moment's fall with pressure was within 12% of the measured one in two of them, but three times too small in YFe₂, and in 29 crystals whose d ln m/d ln V was 1 or more, another meta-GGA found no magnetic order in half, and typically differed by a factor of two in the rest."}, "notes": ["The values leave out spin–orbit coupling.", "The remaining notes are on the crystal's structure and ground state.", "r²SCAN can give a metal moments that are too large, or that the real one lacks, and can choose the wrong order."], "values": {"log_moment_slope_with_log_volume": 1.39, "hydrostatic_bulk_modulus_GPa": 200}, "structure": {"cell": {"a": 8.105, "b": 3.725, "c": 5.777, "beta": 98.55}, "sites": [["Ni", "2a", 0, 0, 0], ["Ni", "4i", 0.429, 0, 0.292], ["Pt", "4i", 0.2875, 0, 0.8496], ["Cu", "4i", 0.1369, 0, 0.4279]], "relaxed_in": "r²SCAN", "starting_structure": "a calculated one from the Alexandria database"}, "ground_state": {"method": "r²SCAN", "program": "dft", "energy_above_hull_meV_per_atom": 68, "magnetic_order": "ferromagnetic"}, "notes_on_the_results": {"notes": ["With 2% less and more volume (steps of 0.02 in ln V), and the shape and atoms relaxed, in the same magnetic order, the pressure changes by +4.22 and −3.78 GPa, which is a bulk modulus of 200 GPa. Each 1% of volume changes a by 0.33%, b by 0.34% and c by 0.33%, and the angles too.", "The integral of the spin density's size, which is 0.46 μB per atom, changes by −2.72% when squeezed and by +2.85% when stretched, so d ln m/d ln V is 1.39. The net moment changes by −0.062 and +0.066 μB per formula unit."]}, "run_times": {"this_property": ["r²SCAN relaxation in a fixed cell, 9 runs (7 atoms, 980 k-points, spin-polarised): from 20 s (2 steps) to 91 s (4 steps) on 16 vCPUs, summing to 5.9 min."]}}